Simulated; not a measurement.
{"formula": "LaMgZn2", "space_group": "P6_3/mmc", "property": "electric field gradients and quadrupole couplings", "method": {"name": "r²SCAN", "program": "dft", "known_error": "In our tests on 74 crystals, 83 quadrupole couplings of various elements lay typically 10% from the measured ones, and within 25% four times in five, though small ones can be far off."}, "notes": ["The gradients are for atoms at rest. Vzz is the tensor's principal value of largest size. A coupling is the size of eQVzz/h, for the isotope's tabulated quadrupole moment Q (Stone, IAEA, INDC(NDS)-0833, 2021)."], "caution": "Some of these results are doubtful; see the notes after them.", "values": {"sites": {"La": {"Vzz_1e21_V_per_m2": 2.49, "asymmetry": 0.0, "Vzz_axis": "along c (towards a neighbouring Zn)", "isotope": "139La", "quadrupole_coupling_size_MHz": 12.4, "highest_NQR_line_MHz": 2.65}, "Mg": {"Vzz_1e21_V_per_m2": 1.36, "asymmetry": 0.0, "isotope": "25Mg", "quadrupole_coupling_size_MHz": 6.54, "highest_NQR_line_MHz": 1.96}, "Zn": {"Vzz_1e21_V_per_m2": 0.01}}}, "structure": {"cell": {"a": 4.869, "c": 8.751}, "sites": [["La", "2c", "1/3", "2/3", 0.25], ["Mg", "2a", 0, 0, 0], ["Zn", "4f", "1/3", "2/3", 0.5983]], "relaxed_in": "r²SCAN", "starting_structure": "a calculated one from the Open Quantum Materials Database"}, "ground_state": {"method": "r²SCAN", "program": "dft", "energy_above_hull_meV_per_atom": 0, "magnetic_order": "none"}, "notes_on_the_results": {"notes": ["At Mg and Zn, a coarser mesh of k-points may change the gradient by up to a quarter, or by 0.04 × 10²¹ V/m² where it is small.", "At Zn the asymmetry comes out as 0.00, and 67Zn's coupling and highest NQR line as 0.042 and 0.013 MHz. Only Vzz is given as a value, and it shows only that the gradient is near zero, since in a metal so small a one may be mostly the k-mesh's noise."]}, "run_times": {"this_property": ["r²SCAN single point with electric field gradients (8 atoms, 2,890 k-points): 11 s on 16 vCPUs (AMD EPYC).", "r²SCAN single point with electric field gradients (8 atoms, 1,352 k-points): 20 s on 4 vCPUs (AMD EPYC).", "Together these used 4.3 vCPU-minutes."]}}